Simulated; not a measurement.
{"formula": "Ba2YTaS6", "space_group": "Fm-3m", "property": "effective masses", "method": {"name": "r²SCAN+rVV10 without spin–orbit coupling or phonons, as the bare bands' conductivity masses, averaged over each edge's carriers at 300 K", "program": "The DFT code and BoltzTraP2 26.3.1", "known_error": "In our tests against HSE06 with spin–orbit coupling, r²SCAN's mean masses were 8% off for the electrons of 12 semiconductors and 13% off for the holes of nine, which were mostly too light."}, "notes": ["The distance to the next band is the least at one k-point, among the states within 0.1 eV of the edge.", "Spin–orbit coupling on its heavy atoms can change the masses markedly.", "Spin–orbit coupling splits a degenerate valence top, and in our tests on nine cubic crystals made the holes' density-of-states mass 1.8 times lighter."], "caution": "The crystal's structure or ground state is in some doubt; see the notes after the results.", "values": {"electron_mass_mₑ": 0.35, "electron_density_of_states_mass_mₑ": 2.5, "effective_density_of_conduction_states_at_300_K_per_cm3": 9.8e+19, "conduction_bottom_at": "Γ", "distance_to_the_next_conduction_band_eV": 0.0, "hole_mass_mₑ": 0.96, "hole_density_of_states_mass_mₑ": 2.8, "effective_density_of_valence_states_at_300_K_per_cm3": 1.2e+20, "valence_top_at": "Γ", "distance_to_the_next_valence_band_eV": 0.0}, "structure": {"cell": {"a": 10.07}, "sites": [["Ba", "8c", 0.25, 0.25, 0.25], ["Y", "4a", 0, 0, 0], ["Ta", "4b", 0.5, 0.5, 0.5], ["S", "24e", 0.2604, 0, 0]], "relaxed_in": "r²SCAN+rVV10", "starting_structure": "a calculated one from the Open Quantum Materials Database"}, "ground_state": {"method": "r²SCAN+rVV10", "program": "dft", "energy_above_hull_meV_per_atom": 76, "magnetic_order": "none"}, "notes_on_the_results": {"notes": ["Three bands meet at the conduction bottom, to within 5 meV.", "Three bands meet at the valence top, to within 5 meV.", "The remaining notes are on the crystal's structure and ground state.", "At its size, the gap in r²SCAN+rVV10 is typically 20 to 40% too narrow, by our tests, and can be under half the real one."]}, "run_times": {"this_property": ["r²SCAN+rVV10 single point with band energies, 2 runs (10 atoms, 5×5×5 k-mesh): 7 s (bands at 1 k-point) and 10 s (bands at 16 k-points) on 4 vCPUs (AMD EPYC).", "r²SCAN+rVV10 single point with band energies, 5 runs (10 atoms, 5×5×5 k-mesh): from 8 s (bands at 76 k-points) to 12 s (bands at 320 k-points) on 16 vCPUs (AMD EPYC), summing to 51 s.", "BoltzTraP2, band interpolation and Boltzmann transport (10 atoms, 9 bands, 460 irreducible k-points): 11 s on 4 vCPUs (AMD EPYC).", "Together these used 15 vCPU-minutes."]}}